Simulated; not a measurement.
{"fragment": "SiBr", "formula": "SiBr", "covered_by": "O*, 16 in the cell, or 11.8 a nm²", "face": "Mo₃Si(110)", "about": "Part of a network of reactions for the thermal atomic layer deposition of Mo3Si on itself. The slab was cut from the crystal at rev-vdW-DF2's lattice (a = 4.891 Å), and is 6.7 Å thick, with its lowest 44% of atoms held and Si outermost. In rev-vdW-DF2 it had the lowest surface energy of 15 endings of 5 low-index faces that aren't polar, each in its smallest cell, at chemical potentials midway between those of the film's equilibria with its two neighbouring solids. In rev-vdW-DF2's tests of this slab with Cl, CO and an adatom, a finer k-mesh than the energies' moved an energy of adsorption by up to 0.008 eV (0.5%), a wider cell (where the site was the same) by 0.005 eV (0.3%), and more held layers by 0.05 eV (3.1%), where the percentages are of those energies' mean size.", "method": "Plane-wave PAW DFT in our DFT code. rev-vdW-DF2 made the structures and vibrations, from starts that learned potentials proposed, and r²SCAN+rVV10, optB88-vdW and RPBE are single points on those structures. optB88-vdW is close kin to rev-vdW-DF2, so their agreement shows little. RPBE has no dispersion, so it binds large fragments too weakly, to the slab and to each other. A star marks what is adsorbed. Energies are electronic, with no zero-point energy unless they say so. PET-MAD ran with D3 dispersion. The slab is Mo48Si24, with its lowest 32 atoms held, in a cell of 1.35 nm² by 22.5 Å, with a dipole correction. Its k-mesh is 2×2 shifted for structures and 3×3 shifted for energies, which are extrapolated from a Gaussian smearing of 0.2 eV. Each energy had a search for lower electronic states. rev-vdW-DF2's also tested for a magnet, and the other methods have spin only where it found one. In a bond or a structure the slab's atoms are marked (s) and the layer's (l), and z is from the slab's highest atom under the layer alone. Atoms count as bonded within 1.22 times the sum of their covalent radii plus 0.1 Å, and hollows of different stacking aren't told apart. Wavenumbers are with the slab held still, so by the reduced mass the stretch of a bond to one of its atoms is too low, by up to about half where that atom is much the lighter. The layer is held still too, so the stretch of a heavy atom's bond to one of its light atoms can be several times too low. The layer's copies are spectators, and whatever the equation names is added to them. Every structure has that same count, which stay whole on the slab but are arranged anew, and its energy is taken against the layer alone, as its own search arranged it, which needn't be the lowest way. What is added can squeeze the spectators into the rest of a small cell, which can cost more than on a wide face at this coverage. Only a metal atom that is added, bare or in a complex, may bond to spectators, and not if one of its ligands is their like. Any other bond to one counts as another species, and so as another step. Whether such a layer would form, or last at a process's temperature, isn't tested here.", "the_layer_alone_in_rev-vdW-DF2": {"copies_by_their_bonds": {"O to 2 Mo and 1 Si": 14, "O to 2 Si": 2}, "it_rebuilds_the_face": "It moves atoms of the slab by up to about 1.1 Å."}, "known_errors": ["Against 9 binding energies of H, O and small molecules on Ru, Rh and Ir, derived from measurements, the mean absolute error was 0.33 eV (29% of the mean size) in rev-vdW-DF2, 0.49 (43%) in r²SCAN+rVV10, 0.33 (29%) in optB88-vdW and 0.29 (25%) in RPBE. In rev-vdW-DF2, all of them were too strong. RPBE's error is mostly that of NH₃ and two alkanes, which it binds too weakly or not at all. In rev-vdW-DF2, 7 differences between them of over 0.2 eV (0.61 on average) were 25% off, and 100% had the right sign. So rev-vdW-DF2 missed our pass mark (0.2 eV and 25%, with differences under 50% off and 85% right in sign). Trends between faces are barely tested. No measured case had a halogen, a precursor or a large ligand, or was on Mo or a compound.", "That check is of clean faces. Among spectators only two values were checked, water's binding among O on Ru and CO's barrier to burning among O on Rh (with 0.44 of a layer, against the measured 0.5), and the mean absolute error was 0.18 eV (20% of the mean size) in rev-vdW-DF2, 0.33 (37%) in r²SCAN+rVV10, 0.18 (21%) in optB88-vdW and 0.27 (30%) in RPBE. These are too few for a pass.", "A lower arrangement may exist. A fragment that is no step's reactant has seldom had such a start.", "Of 161 random states and tops on covered faces, a search twice as long from another seed found one lower by over 0.1 eV for 29 (18%), by 1.12 eV at most, and only a higher one for 25. It found one for 1 of the 2 that had none.", "In 14 random cases with no spin in the narrower cells, VASP's r²SCAN+rVV10 gave the saddles' heights over their two ends within 0.008 eV of this program's on average (1.0% of their mean size), and 0.04 eV at worst."], "search": "The learned potential PET-MAD relaxed 120 starts, and then 96 changes to the lowest. One more had DFT's state on the clean face, held while the spectators settled. Some were set aside, as it bonded to a spectator (50 starts); one of the slab's atoms left its site (3 starts); it broke up (3 starts). Another learned potential relaxed the lowest again. DFT relaxed 4 of the proposed structures.", "reaction": "SiH4(g) + HBr(g) → SiBr* + 2.5 H2(g)", "its_energy_eV": {"covered": {"rev-vdW-DF2": -0.87, "r²SCAN+rVV10": -1.11, "optB88-vdW": -0.74, "RPBE": -0.17, "range": "0.94 eV, 130% of their mean size (0.37 eV without RPBE)", "signs": "agree"}, "clean": {"rev-vdW-DF2": -1.57, "r²SCAN+rVV10": -1.59, "optB88-vdW": -1.49, "RPBE": -1.15}}, "rise_from_the_clean_face_eV": {"rev-vdW-DF2": 0.7, "r²SCAN+rVV10": 0.47, "optB88-vdW": 0.75, "RPBE": 0.98, "range": "0.51 eV, 70% of their mean size (0.28 eV without RPBE)", "signs": "agree"}, "in_rev-vdW-DF2": {"bonded": "Si to 3 Mo and 3 Si", "bonded_on_the_clean_face": "Si to 2 Mo and 2 Si", "bonds_to_the_slab_Å": {"Si1–Mo(s)": [2.46, 2.5, 2.89], "Si1–Si(s)": [2.48, 2.56, 2.9]}, "own_bonds_Å": {"Si1–Br2": 2.21}, "bader_charge_e": -0.04, "bader_charges_e": {"Si1": 0.51, "Br2": -0.55}, "work_function_eV": {"the_layer_alone": 5.89, "with_it": 5.8}, "wavenumbers_cm-1": "32 55 114 159 303 485", "to_the_nearest_spectators_Å": ["Si1–O(l) 2.99", "Si1–O(l) 3.13", "Si1–O(l) 3.60"], "structure_Å": "Si1 0.00 0.00 0.19; Br2 0.20 0.39 2.36; Mo(s) -0.26 1.03 -2.07; Mo(s) 1.62 -0.56 -2.13; Mo(s) -1.00 -1.88 -1.05; Si(s) 1.72 1.79 -0.44; Si(s) -2.33 0.34 -0.58; Si(s) 1.51 -2.39 -0.44; O(l) 2.83 0.94 0.42; O(l) 0.22 -3.12 0.28; O(l) -2.51 -2.57 0.38"}, "notes_on_the_results": {"doubts": ["SiBr*, with the layer, moves an atom of the slab by about 1.12 Å, so it doesn't simply lie on the face as that was cut."]}, "run_times": ["a search for a fragment's layers with the learned potential PET-MAD (104 atoms): 3,660 s on 16 vCPUs (AMD EPYC).", "anneals by molecular dynamics, and relaxations with a learned potential, and not DFT (88 atoms): 90 s on one shared H100.", "relaxations with a learned potential, and not DFT, 2 runs (88 to 90 atoms): 2 s each on one shared H100.", "rev-vdW-DF2 relaxation of a slab in our DFT code, 9 runs (88 to 90 atoms): 62 to 290 s each on 16 vCPUs (AMD EPYC, Intel Xeon).", "rev-vdW-DF2 single point on a slab in our DFT code, with a search for lower electronic states, 3 runs (88 to 90 atoms): 33 to 1,098 s each on 16 vCPUs (AMD EPYC, Intel Xeon).", "a search for a fragment's poses with the learned potential PET-MAD (74 atoms): 130 s on 16 vCPUs (AMD EPYC).", "a search for a fragment's poses among spectators with the learned potential PET-MAD (90 atoms): 976 s on 16 vCPUs (Intel Xeon).", "a search for spectators' places around a held fragment with the learned potential PET-MAD (90 atoms): 291 s on 16 vCPUs (Intel Xeon).", "r²SCAN+rVV10 single point on a slab in our DFT code, with a search for lower electronic states, 2 runs (88 to 90 atoms): 220 to 652 s each on 16 vCPUs (AMD EPYC, Intel Xeon).", "optB88-vdW single point on a slab in our DFT code, with a search for lower electronic states, 2 runs (88 to 90 atoms): 49 to 63 s each on 16 vCPUs (AMD EPYC).", "RPBE single point on a slab in our DFT code, with a search for lower electronic states, 2 runs (88 to 90 atoms): 48 to 64 s each on 16 vCPUs (AMD EPYC).", "rev-vdW-DF2 force constants of an adsorbate by finite differences in our DFT code (90 atoms): 477 s on 16 vCPUs (Intel Xeon)."]}